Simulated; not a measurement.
{"series": "Capture at the levels of Sn_Zn in zinc-blende ZnS", "what_changes": "the charge", "about": "These values are gathered from the members' own records, and the series may have further members that aren't given here. A pair of members is compared in the methods that have both. The methods disagree on it if two put it in opposite orders, each by more than any stated margin, and it's otherwise too close to tell if one is within that margin. Signs are counted likewise. A percentage is null where the mean size is within the margin. Agreement between methods doesn't show that they're right.", "quantities": [{"quantity": "the level above the valence band, in eV", "methods_and_checks": ["DFT, in supercells of 120 to 224 sites, with the screened hybrid HSE06, r²SCAN with 1/ε∞ of exact exchange (DD-r²SCAN), the middle-range hybrid HISS and plain r²SCAN. Each has its own band edges and its own curves, along the line between the two charges' minima. A small v is a vacancy. HSE06's levels passed their lab check, missing 55 measured ones, mostly in Si, Ge and GaN, by 0.13 eV on average (10% of the gap), while HISS's and r²SCAN's failed it. HSE06's differences within a host missed by 0.14 eV, nearly their own mean size, its only three in oxides were about 0.4 eV too shallow, and no gate oxide or silicon nitride was checked."], "members": [{"member": "(+2/+1)", "HSE06": 1.63, "DD-r²SCAN": 1.86, "HISS": 2.04, "r²SCAN": 1.06}, {"member": "(+1/0)", "HSE06": 1.83, "DD-r²SCAN": 2.1, "HISS": 2.16}], "agreement": {"margin": 0.03, "all methods": {"on_each_member's_sign": {"agree": 2, "disagree": 0}, "on_each_pair's_order": {"agree": 1, "disagree": 0}}, "DD-r²SCAN against HSE06": {"on_each_member's_sign": {"agree": 2, "disagree": 0}, "on_each_pair's_order": {"agree": 1, "disagree": 0}, "mean_difference": 0.25, "mean_absolute_difference_as_percent_of_the_mean_size": 14.5, "mean_absolute_difference_in_changes_between_members_as_percent_of_their_mean_size": 20.0}, "HISS against HSE06": {"on_each_member's_sign": {"agree": 2, "disagree": 0}, "on_each_pair's_order": {"agree": 1, "disagree": 0}, "mean_difference": 0.37, "mean_absolute_difference_as_percent_of_the_mean_size": 21.4, "mean_absolute_difference_in_changes_between_members_as_percent_of_their_mean_size": 40.0}}}, {"quantity": "the mean of the two charges' relaxation energies, in eV", "methods_and_checks": ["DFT, in supercells of 120 to 224 sites, with the screened hybrid HSE06, r²SCAN with 1/ε∞ of exact exchange (DD-r²SCAN), the middle-range hybrid HISS and plain r²SCAN. Each has its own band edges and its own curves, along the line between the two charges' minima. A small v is a vacancy. These missed their lab check: 20 in HSE06, mostly in GaN, were too large by 0.17 eV on average (53% of their mean), as an offset and not a factor, though changes within a host were good to 28%."], "members": [{"member": "(+2/+1)", "HSE06": 0.72, "DD-r²SCAN": 0.76, "HISS": 0.81, "r²SCAN": 0.67}, {"member": "(+1/0)", "HSE06": 0.62, "DD-r²SCAN": 0.64, "HISS": 0.67}], "agreement": {"margin": 0.03, "all methods": {"on_each_member's_sign": {"agree": 2, "disagree": 0}, "on_each_pair's_order": {"agree": 1, "disagree": 0}}, "DD-r²SCAN against HSE06": {"on_each_member's_sign": {"agree": 2, "disagree": 0}, "on_each_pair's_order": {"agree": 1, "disagree": 0}, "mean_difference": 0.03, "mean_absolute_difference_as_percent_of_the_mean_size": 4.5, "mean_absolute_difference_in_changes_between_members_as_percent_of_their_mean_size": 20.0}, "HISS against HSE06": {"on_each_member's_sign": {"agree": 2, "disagree": 0}, "on_each_pair's_order": {"agree": 1, "disagree": 0}, "mean_difference": 0.07, "mean_absolute_difference_as_percent_of_the_mean_size": 10.4, "mean_absolute_difference_in_changes_between_members_as_percent_of_their_mean_size": 40.0}}}, {"quantity": "the classical barrier to capturing an electron, in eV, where the level is in the gap and the curves give one under 2.5", "methods_and_checks": ["DFT, in supercells of 120 to 224 sites, with the screened hybrid HSE06, r²SCAN with 1/ε∞ of exact exchange (DD-r²SCAN), the middle-range hybrid HISS and plain r²SCAN. Each has its own band edges and its own curves, along the line between the two charges' minima. A small v is a vacancy. These missed their lab check: half of 16 in HSE06 were 0.12 to 2.3 eV where the measured activation energy is under 0.09, so a high one doesn't show that the real capture is slow."], "members": [{"member": "(+2/+1)", "note": "HSE06's, DD-r²SCAN's, HISS's and r²SCAN's rest on an extended curve.", "HSE06": 0.45, "DD-r²SCAN": 0.67, "HISS": 0.44, "r²SCAN": 0.43}, {"member": "(+1/0)", "HSE06": 0.88, "DD-r²SCAN": 1.44, "HISS": 0.6}], "agreement": {"margin": 0.03, "all methods": {"on_each_member's_sign": {"agree": 2, "disagree": 0}, "on_each_pair's_order": {"agree": 1, "disagree": 0}}, "DD-r²SCAN against HSE06": {"on_each_member's_sign": {"agree": 2, "disagree": 0}, "on_each_pair's_order": {"agree": 1, "disagree": 0}, "mean_difference": 0.39, "mean_absolute_difference_as_percent_of_the_mean_size": 58.6, "mean_absolute_difference_in_changes_between_members_as_percent_of_their_mean_size": 79.1}, "HISS against HSE06": {"on_each_member's_sign": {"agree": 2, "disagree": 0}, "on_each_pair's_order": {"agree": 1, "disagree": 0}, "mean_difference": -0.145, "mean_absolute_difference_as_percent_of_the_mean_size": 21.8, "mean_absolute_difference_in_changes_between_members_as_percent_of_their_mean_size": 62.8}}}, {"quantity": "the classical barrier to capturing a hole, in eV, where the level is in the gap and the curves give one under 2.5", "methods_and_checks": ["DFT, in supercells of 120 to 224 sites, with the screened hybrid HSE06, r²SCAN with 1/ε∞ of exact exchange (DD-r²SCAN), the middle-range hybrid HISS and plain r²SCAN. Each has its own band edges and its own curves, along the line between the two charges' minima. A small v is a vacancy. These missed their lab check: half of 16 in HSE06 were 0.12 to 2.3 eV where the measured activation energy is under 0.09, so a high one doesn't show that the real capture is slow."], "members": [{"member": "(+2/+1)", "HSE06": 0.38, "DD-r²SCAN": 0.55, "HISS": 0.61, "r²SCAN": 0.09}, {"member": "(+1/0)", "HSE06": 0.78, "DD-r²SCAN": 1.2, "HISS": 1.2}], "agreement": {"margin": 0.03, "all methods": {"on_each_member's_sign": {"agree": 2, "disagree": 0}, "on_each_pair's_order": {"agree": 1, "disagree": 0}}, "DD-r²SCAN against HSE06": {"on_each_member's_sign": {"agree": 2, "disagree": 0}, "on_each_pair's_order": {"agree": 1, "disagree": 0}, "mean_difference": 0.295, "mean_absolute_difference_as_percent_of_the_mean_size": 50.9, "mean_absolute_difference_in_changes_between_members_as_percent_of_their_mean_size": 62.5}, "HISS against HSE06": {"on_each_member's_sign": {"agree": 2, "disagree": 0}, "on_each_pair's_order": {"agree": 1, "disagree": 0}, "mean_difference": 0.325, "mean_absolute_difference_as_percent_of_the_mean_size": 56.0, "mean_absolute_difference_in_changes_between_members_as_percent_of_their_mean_size": 47.5}}}]}